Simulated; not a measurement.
{"step": "Rh(acac)3* → Rh(acac)2* + acac*", "abbreviations": {"acac": "acetylacetonate, C5H7O2"}, "face": "MnP-type RhSi(011)", "about": "Part of a network of reactions for the thermal atomic layer deposition of RhSi on itself. The slab was cut from the crystal at rev-vdW-DF2's lattice (a = 5.570, b = 3.107, c = 6.393 Å), and is 7.0 Å thick, with its lowest 50% of atoms held and Si outermost. In rev-vdW-DF2 it had the lowest surface energy of 38 endings of 9 low-index faces that aren't polar, each in its smallest cell, at chemical potentials midway between those of the film's equilibria with its two neighbouring solids. In rev-vdW-DF2's tests of this slab with Cl, CO and an adatom, a finer k-mesh than the energies' moved an energy of adsorption by up to 0.02 eV (1.2%), and more held layers by 0.05 eV (3.8%), where the percentages are of those energies' mean size. The film is taken to be this form of the crystal, though it may grow in another, or be amorphous.", "method": "Plane-wave PAW DFT in our DFT code. rev-vdW-DF2 made the structures and vibrations, from starts that learned potentials proposed, and r²SCAN+rVV10, optB88-vdW and RPBE are single points on those structures. optB88-vdW is close kin to rev-vdW-DF2, so their agreement shows little, and RPBE has no dispersion, so it binds large fragments too weakly. A star marks what is adsorbed. Each fragment is alone in its cell on a clean face, where a film that grows is crowded and rough. Energies are electronic, with no zero-point energy unless they say so. The slab is Rh48Si48, with its lowest 48 atoms held, in a cell of 1.58 nm² by 27.5 Å, with a dipole correction. Its k-mesh is 2×2 shifted for structures and 2×2 shifted for energies, which are extrapolated from a Gaussian smearing of 0.2 eV. Each energy had a search for lower electronic states. rev-vdW-DF2's also tested for a magnet, and the other methods have spin only where it found one. Wavenumbers are with the slab held still, so by the reduced mass the stretch of a bond to one of its atoms is too low, by up to about half where that atom is much the lighter. Reactants and products are each at their lowest found, and apart, from runs that aren't among those timed here. For a metal complex that any cycle doses, a whole silane, H2, O2, O3 and N2O, that is only among the forms in which it lands from the gas. Free molecules and solids were relaxed in rev-vdW-DF2 too, in cells and meshes of their own, and each method has one cutoff for them and the slab. Atoms count as bonded within 1.22 times the sum of their covalent radii plus 0.1 Å, and hollows of different stacking aren't told apart.", "search": "The learned potential PET-MAD began 32 scans, and refined the lowest. Another learned potential climbed from 32 copies of the lowest tops. DFT tried 4 of the lowest paths, and a lower one may exist. Moves between sites and conformers are taken to be faster than the step. One calculator jumped between all these structures, which is the likely cause of any warning on its trajectory's energy.", "known_errors": ["Against 15 barriers of small molecules on Ru, Rh, Ir and NiAl, derived from measurements (three are those of functionals that match molecular beams, one of them RPBE), the mean absolute error was 0.41 eV (46% of the mean size) in rev-vdW-DF2, 0.50 (55%) in r²SCAN+rVV10, 0.35 (39%) in optB88-vdW and 0.16 (18%) in RPBE. On average rev-vdW-DF2 put the 7 from the gas 0.56 eV (77%) too low, the 5 splittings on the surface 0.29 eV (31%) too low and the 3 recombinations 0.28 eV (22%) too high. In rev-vdW-DF2, 29 differences between them of over 0.2 eV (0.87 on average) were 58% off, and 86% had the right sign. So rev-vdW-DF2 missed our pass mark (0.2 eV and 25%, with differences under 50% off and 85% right in sign). RPBE met it. Trends between faces are barely tested. No measured case had a halogen, a precursor or a large ligand, or was on Mo or a silicide.", "In all 26 whole reactions that were checked against tabulated enthalpies (of metal halides, carbonyls and RuO₄), all four methods put the way from the gaseous precursor to the film too far uphill, by a mean 1.6 to 1.9 eV a molecule (47% to 57% of the mean size). Their spread doesn't show this error, and how it's shared among the steps is unknown.", "A random 162 steps were searched again on PET-MAD alone, about three times as hard and from another seed. In rev-vdW-DF2 its top was over 0.1 eV lower (about 14% of a typical barrier) in 24, and that much higher in 11. Only 10 of the lower ones were converged saddles that lead to the products, and those were at most 0.5 eV lower.", "As a test of the program alone, VASP made r²SCAN+rVV10 single points on the same structures for 1099 steps of smaller fragments without spin. Its barriers differed from our DFT code's by a mean 0.004 eV (0.6% of their mean size), and by at most 0.03."], "outcome": "On the lowest proposed path DFT couldn't converge this step's saddle, so the barrier is only an estimate, which may be too high or too low. The top is no stationary point: DFT relaxed it with its reacting coordinates held where PET-MAD's path was highest, and with springs on any other bond within the adsorbate that was about to part. ", "reaction_energy_eV": {"rev-vdW-DF2": -3.26, "r²SCAN+rVV10": -3.37, "optB88-vdW": -3.25, "RPBE": -2.66, "range": "0.71 eV, 23% of their mean size (0.12 eV without RPBE)", "signs": "agree"}, "in_rev-vdW-DF2": {"apart": {"Rh(acac)3*": "C to 1 Si (×2); C to 1 Rh; O to 1 Si", "Rh(acac)2*": "Rh to 4 Rh and 2 Si; O to 1 Si (×2)", "acac*": "O to 1 Si (×2); C to 1 Rh (×2)"}, "at_the_top": {"bonds_to_the_slab_Å": {"O7–Si(s)": [1.83], "O29–Si(s)": [1.72]}, "own_bonds_Å": {"C2–C6": 1.48, "Rh1–O7": 2.09, "C6–O7": 1.37, "C6–C8": 1.36, "C8–C10": 1.44, "C10–C11": 1.5, "Rh1–O15": 2.02, "C10–O15": 1.27, "C16–C20": 1.5, "Rh1–O21": 2.05, "C20–O21": 1.27, "C20–C22": 1.44, "C22–C24": 1.37, "C24–C25": 1.49, "C24–O29": 1.33, "C30–C34": 1.51, "Rh1–O35": 2.0, "C34–O35": 1.28, "C34–C36": 1.41, "C36–C38": 1.41, "C38–C39": 1.51, "Rh1–O43": 2.15, "C38–O43": 1.27}, "bader_charge_e": -0.89, "bader_charges_e": {"Rh1": 1.13, "C2": 0.01, "C6": 0.54, "O7": -1.26, "C8": -0.02, "C10": 0.81, "C11": -0.0, "O15": -1.04, "C16": 0.0, "C20": 0.81, "O21": -1.07, "C22": -0.04, "C24": 0.64, "C25": 0.01, "O29": -1.35, "C30": 0.02, "C34": 0.74, "O35": -1.05, "C36": -0.07, "C38": 0.78, "C39": 0.02, "O43": -1.07}, "work_function_eV": {"clean": 4.84, "with_it": 3.49}, "moment_of_the_cell_μB": 0.77, "largest_move_of_a_slab_atom_Å": 0.19, "wavenumbers_cm-1": "22 39 41 50 50 63 69 69 81 87 89 92 104 106 116 124 130 145 156 166 168 184 187 195 197 210 214 222 234 244 249 260 290 304 343 348 392 418 423 430 440 460 500 517 534 542 572 586 611 615 644 654 666 673 747 765 772 882 908 915 918 930 931 979 985 988 997 1001 1001 1006 1006 1007 1011 1013 1015 1141 1156 1194 1217 1237 1240 1315 1329 1330 1337 1341 1341 1344 1355 1383 1387 1400 1401 1405 1408 1415 1417 1421 1422 1423 1429 1458 1484 1493 1499 1543 1574 1581 2811 2836 2897 2901 2945 2951 2954 2976 2990 2993 3010 3010 3035 3039 3045 3049 3051 3052 3091 3093 3105", "structure_Å": "Rh1 0.00 0.00 3.01; C2 0.34 -4.08 2.66; H3 0.77 -4.35 1.67; H4 1.20 -3.91 3.32; H5 -0.26 -4.92 3.03; C6 -0.45 -2.84 2.57; O7 0.22 -1.80 1.98; C8 -1.74 -2.70 2.98; H9 -2.24 -3.60 3.34; C10 -2.50 -1.48 3.01; C11 -4.00 -1.56 3.02; H12 -4.35 -2.44 3.56; H13 -4.43 -0.64 3.43; H14 -4.34 -1.66 1.97; O15 -1.99 -0.32 3.05; C16 4.33 0.49 3.37; H17 4.87 1.07 4.14; H18 4.35 -0.58 3.59; H19 4.86 0.66 2.41; C20 2.92 0.98 3.21; O21 2.04 0.10 2.95; C22 2.66 2.39 3.34; H23 3.34 2.97 3.96; C24 1.63 3.04 2.71; C25 1.25 4.45 2.95; H26 1.81 4.90 3.77; H27 1.40 5.03 2.02; H28 0.17 4.49 3.16; O29 0.91 2.42 1.78; C30 -0.85 3.06 5.86; H31 0.02 3.74 5.77; H32 -1.66 3.49 5.25; H33 -1.15 3.02 6.91; C34 -0.48 1.70 5.32; O35 -0.36 1.67 4.04; C36 -0.26 0.65 6.23; H37 -0.39 0.90 7.28; C38 0.12 -0.68 5.94; C39 0.35 -1.64 7.09; H40 -0.32 -2.51 6.97; H41 0.17 -1.17 8.07; H42 1.38 -2.01 7.05; O43 0.30 -1.18 4.79; Si(s) 0.07 -1.51 0.18; Si(s) 1.33 1.91 0.19"}}, "notes": ["Rh(acac)3* is taken as it lands from the gas, with no full bond from its Rh to the slab. A form with one may be much lower, and may be the one in which it lands on another face.", "In RPBE the reactant lies above the free molecule at this structure, so that method's rates here mean little."], "run_times": ["a search for a fragment's poses with the learned potential PET-MAD (139 atoms): 2,314 s on 16 vCPUs (AMD EPYC).", "a search for a step's saddles with the learned potential PET-MAD (139 atoms): 2,735 s on 16 vCPUs (AMD EPYC).", "rev-vdW-DF2 search for a saddle and its ends in our DFT code, with the learned potential PET-MAD choosing the steps (139 atoms): 10,121 s on 16 vCPUs (AMD EPYC).", "rev-vdW-DF2 relaxation of a slab in our DFT code (96 atoms): 34 s on 16 vCPUs (AMD EPYC).", "rev-vdW-DF2 single point on a slab in our DFT code, with a search for lower electronic states, 3 runs (96 to 139 atoms): 38 to 483 s each on 16 vCPUs (AMD EPYC).", "r²SCAN+rVV10 single point on a slab in our DFT code, with a search for lower electronic states, 2 runs (96 to 139 atoms): 191 to 453 s each on 16 vCPUs (AMD EPYC).", "optB88-vdW single point on a slab in our DFT code, with a search for lower electronic states, 2 runs (96 to 139 atoms): 39 to 723 s each on 16 vCPUs (AMD EPYC).", "RPBE single point on a slab in our DFT code, with a search for lower electronic states, 2 runs (96 to 139 atoms): 37 to 289 s each on 16 vCPUs (AMD EPYC).", "searches for saddles and their ends with a learned potential, and not DFT (139 atoms): 39 s on one shared H100.", "rev-vdW-DF2 force constants of an adsorbate by finite differences in our DFT code, 8 runs (139 atoms): 1,287 to 2,724 s each on 16 vCPUs (AMD EPYC, Intel Xeon)."]}